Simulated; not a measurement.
{"formula": "C4H5LiO2", "space_group": "C2/c", "property": "Seebeck coefficient against doping and temperature", "of": {"carriers": "electrons"}, "method": {"name": "Boltzmann equation at a constant relaxation time, on HSE06's bands with spin–orbit coupling, as our own script fitted them to its levels and r²SCAN's", "program": "The DFT code and BoltzTraP2 26.3.1", "known_error": "In our only tests with gaps over 1 eV in r²SCAN, on three oxides and TiCoSb, whose gaps reach 2.2 eV, it fell short of all 14 measured coefficients, typically by a third. Our checks add no k-points between the lines that a note describes, so a value can occasionally be off by several times what they show, above all where many bands cross near an edge, as in a supercell."}, "notes": ["Each mass is that of one parabolic band with as many electrons and the same conductivity or Seebeck coefficient.", "The values without an axis are for grains of all orientations side by side. In so low a symmetry the axes are the conductivity's principal ones, which are found anew at each doping and temperature.", "While one sign of carrier conducts, the coefficient depends on how the relaxation time changes with energy, and not on its length. The second set of values has scattering in proportion to the density of states, which in doped crystals missed measurements by more, nearly always falling short, and sometimes had the wrong sign.", "The highest power factor is sought among the dopings of 10¹⁷ to 10²¹ per cm³ that give the coefficient the carriers' own sign, and leave the Fermi level within 0.5 eV of the gap.", "Doping only moves the Fermi level in the static crystal's bands, which is crude at 10²¹ per cm³. Phonon drag and polarons are left out, and whether the crystal can be so doped or so heated isn't calculated.", "The remaining notes are on the crystal's structure and ground state.", "The gap in r²SCAN+rVV10 is typically 20 to 30% too narrow, by our tests."], "caution": "Some of these results are doubtful; see the notes after them.", "values": {"net_doping_per_cm3": [1e+18, 1e+19, 1e+20, 1e+21], "seebeck_coefficient_microvolt_per_K": {"300 K": [-743, -545, -347, -150], "600 K": [-779, -581, -382, -179], "900 K": [-792, -594, -395, -191]}, "seebeck_coefficient_with_scattering_by_density_of_states_microvolt_per_K": {"300 K": [-736, -537, -339, -143], "600 K": [-785, -587, -388, -189], "900 K": [-803, -604, -406, -204]}, "seebeck_coefficient_by_axis_microvolt_per_K": {"best conducting": {"300 K": [null, null, null, null], "600 K": [null, null, null, null], "900 K": [null, null, null, null]}, "second": {"300 K": [-747, -549, -351, -154], "600 K": [-788, -589, -390, -188], "900 K": [-799, -601, -402, -198]}, "third": {"300 K": [-759, -560, -362, -165], "600 K": [-796, -598, -399, -196], "900 K": [-810, -612, -413, -210]}}, "conductivity_over_relaxation_time_1e18_per_ohm_m_s": {"300 K": [0.0045, 0.045, 0.45, 4.0], "600 K": [0.0033, 0.033, 0.33, 3.0], "900 K": [0.0025, 0.025, 0.25, 2.3]}, "conductivity_over_relaxation_time_by_axis_1e18_per_ohm_m_s": {"best conducting": {"300 K": [null, null, null, null], "600 K": [null, null, null, null], "900 K": [null, null, null, null]}, "second": {"300 K": [0.0044, 0.044, 0.44, 4.0], "600 K": [0.0034, 0.034, 0.34, 3.2], "900 K": [0.0027, 0.027, 0.27, 2.5]}, "third": {"300 K": [0.0014, 0.013, 0.13, 1.3], "600 K": [0.0011, 0.011, 0.11, 1.1], "900 K": [0.00093, 0.0093, 0.092, 0.87]}}, "fermi_level_above_the_conduction_band_bottom_eV": {"300 K": [-0.18, -0.12, -0.06, 0.02], "600 K": [-0.39, -0.27, -0.15, -0.02], "900 K": [-0.62, -0.44, -0.26, -0.07]}, "conductivity_mass_in_electron_masses": {"300 K": [6.3, 6.3, 6.3, 7.0], "600 K": [8.6, 8.6, 8.7, 9.4], "900 K": [11, 11, 11, 12]}, "seebeck_mass_in_electron_masses": {"300 K": [6.9, 6.9, 6.8, 6.1], "600 K": [4.6, 4.6, 4.5, 4.0], "900 K": [3.4, 3.4, 3.3, 3.0]}, "highest_power_factor_over_relaxation_time_1e10_W_per_m_K2_s": {"300 K": 9.5, "600 K": 9.7, "900 K": 8.4}, "doping_at_that_power_factor_per_cm3": {"300 K": 7e+20, "600 K": 8e+20, "900 K": 9e+20}, "seebeck_coefficient_at_that_power_factor_microvolt_per_K": {"300 K": -182, "600 K": -196, "900 K": -202}, "gap_of_these_bands_eV": 5.02}, "structure": {"cell": {"a": 21.005, "b": 5.039, "c": 8.522, "beta": 104.27}, "sites": [["Li", "8f", 0.2459, 0.1477, 0.1474], ["H", "8f", 0.0055, 0.2856, 0.1081], ["H", "8f", 0.0564, 0.0002, 0.1263], ["H", "8f", 0.0678, 0.2726, 0.0041], ["H", "8f", 0.1079, 0.4445, 0.7551], ["H", "8f", 0.1359, -0.0057, 0.3925], ["C", "8f", 0.0557, 0.2162, 0.1173], ["C", "8f", 0.1025, 0.3406, 0.2569], ["C", "8f", 0.1386, 0.2088, 0.3841], ["C", "8f", 0.1839, 0.3442, 0.5214], ["O", "8f", 0.1966, 0.4125, 0.0088], ["O", "8f", 0.2082, 0.2066, 0.6466]], "relaxed_in": "r²SCAN+rVV10", "starting_structure": "a measured one from the Crystallography Open Database"}, "ground_state": {"method": "r²SCAN+rVV10", "program": "dft", "energy_above_hull_meV_per_atom": 129, "magnetic_order": "none"}, "notes_on_the_results": {"notes": ["The electrons are so heavy that they may hop rather than move in bands, which the calculation assumes.", "The bands are r²SCAN's, corrected by a fit to HSE06's own levels at 48 k-points. Near the edges the fit misses a point that is left out of it by about 12 meV, on average.", "The bands have a gap of 5.02 eV, against a gap of 4.06 eV in r²SCAN with spin–orbit coupling.", "Within 0.3 eV of their bottom, the conduction bands have minima at the zone-boundary point k = (0.5, 0.5, −0.5) (one valley) and at the zone-boundary point k = (0.5, 0.5, −0.5) (one valley, 0.30 eV higher). Here k is in the reciprocal axes of the conventional cell. Valleys with a barrier of under 15 meV between them count as one. Where two bands cross, the interpolation can make the crossing look like a valley.", "The sums count the calculated bands' states within 1.2 eV of the band edges, with BoltzTraP2's limit on the Fermi function's argument (fd._FD_XMAX) set to 60. For the second set, our script finds the mean squared velocity at each energy in bins of 0.005 meV, on up to eight randomly shifted k-meshes.", "BoltzTraP2 interpolated the bands from 474 k-points that symmetry leaves distinct, and misses further points near the edges by about 2 meV. The crystal's lattice planes lie up to 10.2 Å apart, so each k-point near a band edge was put on a line of 16 across the zone, at right angles to those planes. As a check, the sums were repeated with lines of half as many, and with a Fourier series that is smoother from one line to the next, each time with other random shifts. That changes the given tables of Seebeck coefficients and conductivities by 5% or less, with a coefficient's size taken as at least 86 μV/K and at most 500. Any that it changes by over 5%, or doesn't give, is null, as is an axis's coefficient wherever its conductivity is. So is any mass or power factor that rests on one, or itself changes by over 10%, or whose best doping isn't settled.", "The remaining notes are on the crystal's structure and ground state.", "Its volume ends 8% smaller than in the measured structure from which it began. The calculation leaves out thermal and zero-point expansion."]}, "run_times": {"this_property": ["r²SCAN single point, 2 runs (48 atoms): 9 s (24 k-points) and 14 s (96 k-points) on 16 vCPUs (AMD EPYC).", "r²SCAN single point with band energies, 3 runs (48 atoms, 24 k-points): from 9 s (bands at 26 k-points) to 16 s (bands at 61 k-points) on 16 vCPUs (AMD EPYC), summing to 39 s.", "r²SCAN+SOC single point with band energies, 4 runs (48 atoms, 24 k-points): from 12 s (bands at 6 k-points) to 66 s (bands at 90 k-points) on 16 vCPUs (AMD EPYC), summing to 1.9 min.", "Gaussian-process model of a hybrid's correction to the bands, 4 runs: 1 to 2 s each on 4 vCPUs, summing to 5 s.", "HSE06+SOC single point with band energies, 3 runs (48 atoms, 10 k-points, light settings): from 74 s (bands at 12 k-points) to 1.7 min (bands at 18 k-points) on 32 vCPUs (AMD EPYC), summing to 4.3 min.", "r²SCAN+SOC single point with band energies, 4 runs (48 atoms, 24 k-points): from 1.9 min to 3.2 min (both of those: bands at 98 k-points) on 16 vCPUs (Intel Xeon), summing to 9.7 min.", "BoltzTraP2, band interpolation and Boltzmann transport, 3 runs (48 atoms, 15 bands): from 28 s (242 irreducible k-points) to 33 s (474 irreducible k-points) on 4 vCPUs (AMD EPYC), summing to 93 s.", "BoltzTraP2, band interpolation and search for valleys (48 atoms, 15 bands, 90 irreducible k-points): 4 s on 4 vCPUs (AMD EPYC).", "Together these used 5.8 vCPU-hours."]}}